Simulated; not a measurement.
{"formula": "C20H14F4I2N2O4", "space_group": "P-1", "property": "orbital make-up of the electronic states", "method": {"name": "r²SCAN+rVV10, with Löwdin's projections of the states", "program": "our DFT code", "known_error": "In our tests on 61 crystals, our DFT code and VASP agreed within 0.05 eV on a centre and 1 point on a share nine times in ten, but another choice of orbitals often changes a share by 10 to 60% of itself, and typically moves a centre by 0.1 eV, or by 0.3 for an early metal's d and 0.7 for a metal's p."}, "notes": ["Our DFT code projects the states on free atoms' orbitals, made orthogonal by Löwdin's method, and our own script averages over energy, so counts and shares are approximate.", "A shell's centre is the mean energy of the middle 80% of its filled states, over all its element's atoms, and its marks are the means around their 10% and 90% points. Its count includes its share of the bonds, so a formally empty shell has one too.", "Energies are from the valence-band top, and states are counted down to −12 eV. A shell may have gaps between its marks, so its centre is a mean and needn't be a level. Weight in a distant band can pull a mark far out, and the centre too.", "The shares of the highest filled and the lowest empty state are means over any states that are degenerate with them. Those within 0.3 eV can differ, since a flatter band nearby can outweigh that state.", "The rest of the states lies in shells that aren't named, such as most elements' outer s, or in no orbital, as between the atoms.", "These states are calculated without spin–orbit coupling, which would split I 5p.", "The remaining notes are on the crystal's structure and ground state.", "In a crystal of molecules, the gap in r²SCAN+rVV10 was typically 35 to 45% narrower than by G₀W₀ in our tests."], "caution": "Some of these results are doubtful; see the notes after them.", "structure": {"cell": {"a": 3.991, "b": 10.545, "c": 12.545, "alpha": 92.09, "beta": 97.93, "gamma": 90.15}, "sites": [["C", "2i", -0.0058, 0.1247, 0.4723], ["C", "2i", 0.1134, 0.9099, 0.4323], ["C", "2i", 0.1099, 0.0353, 0.4024], ["C", "2i", 0.2994, 0.1403, 0.9608], ["C", "2i", 0.33, 0.6423, 0.0007], ["C", "2i", 0.3442, 0.2132, 0.874], ["C", "2i", 0.3928, 0.7202, 0.9192], ["C", "2i", 0.3975, 0.5906, 0.1931], ["C", "2i", 0.466, 0.6753, 0.1062], ["C", "2i", 0.4772, 0.4561, 0.6253], ["H", "2i", 0.1561, 0.0522, 0.9478], ["H", "2i", 0.1787, 0.5575, 0.9813], ["H", "2i", 0.2349, 0.1833, 0.7932], ["H", "2i", 0.2927, 0.6961, 0.8361], ["H", "2i", 0.2559, 0.5483, 0.3843], ["H", "2i", 0.3211, 0.4148, 0.5547], ["H", "2i", 0.408, 0.5545, 0.6408], ["O", "2i", 0.1926, 0.5043, 0.18], ["O", "2i", 0.414, 0.3796, 0.7129], ["N", "2i", 0.4259, 0.1727, 0.0624], ["I", "2i", 0.2551, 0.0868, 0.255], ["F", "2i", -0.0206, 0.2478, 0.4483], ["F", "2i", 0.2246, 0.8184, 0.3692]], "relaxed_in": "r²SCAN+rVV10", "starting_structure": "a measured one from the Crystallography Open Database"}, "values": {"filled_shells": {"C 2p": {"electrons_per_atom": 2.6, "centre_eV": -5.41, "lower_mark_eV": -10.0, "upper_mark_eV": -1.3}, "H 1s": {"electrons_per_atom": 0.7, "centre_eV": -5.81, "lower_mark_eV": -10.1, "upper_mark_eV": -3.0}, "O 2p": {"electrons_per_atom": 4.4, "centre_eV": -4.03, "lower_mark_eV": -7.8, "upper_mark_eV": -1.4}, "N 2p": {"electrons_per_atom": 3.6, "centre_eV": -3.95, "lower_mark_eV": -9.7, "upper_mark_eV": -1.0}, "I 5p": {"electrons_per_atom": 4.8, "centre_eV": -1.57, "lower_mark_eV": -4.6, "upper_mark_eV": -0.3}, "F 2p": {"electrons_per_atom": 5.2, "centre_eV": -6.37, "lower_mark_eV": -9.5, "upper_mark_eV": -3.6}}, "shares_within_0.3_eV_of_the_valence_band_top_percent": {"I 5p": 61, "C 2p": 34, "F 2p": 3, "the rest": 1}, "shares_within_0.3_eV_of_the_conduction_band_bottom_percent": {"C 2p": 62, "N 2p": 18, "O 2p": 15, "H 1s": 1, "the rest": 4}, "shares_of_the_highest_filled_state_percent": {"I 5p": 82, "C 2p": 16, "F 2p": 2, "the rest": 1}, "shares_of_the_lowest_empty_state_percent": {"C 2p": 62, "N 2p": 17, "O 2p": 16, "H 1s": 1, "the rest": 4}}, "ground_state": {"method": "r²SCAN+rVV10", "program": "our DFT code", "energy_above_hull_meV_per_atom": 341, "magnetic_order": "none"}, "notes_on_the_results": {"notes": ["What a shell has below the lowest energy that is counted, as in the 2s bands of N, O and F, is left out, so its count can be short. That limit may run through a band here, so the marks and centres of C 2p and H 1s may depend on it.", "The remaining notes are on the crystal's structure and ground state.", "Its volume ends 8% smaller than in the measured structure from which it began. The calculation leaves out thermal and zero-point expansion."]}, "run_times": {"this_property": ["Our DFT code, r²SCAN+rVV10 single point with density of states (46 atoms, 63 k-points, 420-point k-mesh for the density of states): 4.1 min on 16 vCPUs (Intel Xeon)."]}}